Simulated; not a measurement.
{"formula": "HfTi2Pd4Sb4", "space_group": "I-42m", "property": "Seebeck coefficient against doping and temperature", "of": {"carriers": "electrons"}, "method": {"name": "Boltzmann equation at a constant relaxation time, on HSE06's bands with spin–orbit coupling, as our own script fitted them to its levels and r²SCAN's", "program": "The DFT code and BoltzTraP2 26.3.1", "known_error": "In our tests on 16 doped crystals with gaps under 1 eV in r²SCAN, it missed 66 measured coefficients by 20 μV/K in the median, and nine in ten by under 70."}, "notes": ["BoltzTraP2 interpolated the bands from 245 k-points that symmetry leaves distinct, and misses further points near the edges by about 1 meV.", "In an intermetallic compound of a transition metal, HSE06 can make the gap far too wide.", "Each mass is that of one parabolic band with as many electrons and the same conductivity or Seebeck coefficient. Those are of the electrons alone, and count the undoped crystal's own among them.", "The values without an axis are for grains of all orientations side by side.", "While one sign of carrier conducts, the coefficient depends on how the relaxation time changes with energy, and not on its length. The second set of values has scattering in proportion to the density of states, which in doped crystals missed measurements by more, nearly always falling short, and sometimes had the wrong sign.", "Doping only moves the Fermi level in the static crystal's bands, which is crude at 10²¹ per cm³. Phonon drag and polarons are left out, and whether the crystal can be so doped or so heated isn't calculated."], "caution": "Some of these results are doubtful; see the notes after them.", "values": {"seebeck_coefficient_microvolt_per_K": null}, "structure": {"cell": {"a": 6.233, "c": 12.271}, "sites": [["Hf", "2a", 0, 0, 0], ["Ti", "4d", 0, 0.5, 0.25], ["Pd", "8i", 0.2405, 0.2405, 0.1317], ["Sb", "4c", 0, 0.5, 0], ["Sb", "4e", 0, 0, 0.2608]], "relaxed_in": "r²SCAN", "starting_structure": "a calculated one from the Open Quantum Materials Database"}, "ground_state": {"method": "r²SCAN", "program": "dft", "energy_above_hull_meV_per_atom": 5, "magnetic_order": "none"}, "notes_on_the_results": {"notes": ["The fit to HSE06's levels misses by more than our check allows. So the figures are only a guide, and aren't counted as this crystal's values.", "The bands are r²SCAN's, corrected by a fit to HSE06's own levels at 59 k-points. Near the edges the fit misses a point that is left out of it by about 34 meV, on average.", "The bands have a gap of 0.93 eV, against a gap of 0.72 eV in r²SCAN with spin–orbit coupling. HSE06 was made self-consistent on a thin k-mesh, which can widen a narrow gap by about 0.05 eV.", "Within 0.3 eV of their bottom, the conduction bands have minima at the zone-boundary point k = (0, 0, 1) (one valley), at the zone-boundary point k = (0, 0, 1) (one valley, 0.04 eV higher) and at the zone-boundary point k = (0, 0, 1) (one valley, 0.08 eV higher). Here k is in the reciprocal axes of the conventional cell. Near the conduction band's bottom the fit misses one of HSE06's own levels by 145 meV, so a valley there may be only the fit's, and the electrons' masses and coefficients may be well off. Valleys with a barrier of under 15 meV between them count as one.", "The undoped crystal's own electrons and holes change the coefficient by 10 μV/K or more up to 10¹⁹ per cm³ at 900 K, and the second set's often at heavier doping and lower temperature too. Those values hang on the gap, and on giving electrons and holes the same relaxation time.", "The undoped values hang on the gap, and the coefficient above all on the assumption that electrons and holes have the same relaxation time. At 900 K the two sets disagree even in its sign, so the bands alone don't settle it. At 600 K they hold only for a perfect crystal, since a real one's defects can outnumber so few carriers. At 300 K the gap is too wide for the sums to give them.", "The highest power factor is sought among the dopings of 10¹⁷ to 10²¹ per cm³ that give the coefficient the carriers' own sign, and leave the Fermi level within 0.5 eV of the gap. At 900 K it is still rising at one of those limits.", "The remaining notes are on the crystal's structure and ground state.", "Without spin–orbit coupling, a narrow gap in r²SCAN of a compound of Sb, Te, Hg or Tl can be too wide as well as too narrow."]}, "run_times": {"this_property": ["r²SCAN+SOC single point with band energies, 9 runs (11 atoms, 75 k-points): from 13 s (bands at 22 k-points) to 65 s (bands at 48 k-points) on 16 vCPUs, summing to 5.6 min.", "Gaussian-process model of a hybrid's correction to the bands, 5 runs: 2 to 4 s each on 4 vCPUs (AMD EPYC), summing to 15 s.", "HSE06+SOC single point with band energies, 5 runs (11 atoms, 16 k-points, light settings): from 1.7 min (bands at 12 k-points) to 4.2 min (bands at 9 k-points) on 16 vCPUs, summing to 16 min.", "BoltzTraP2, band interpolation and Boltzmann transport (11 atoms, 28 bands, 245 irreducible k-points): 17 s on 4 vCPUs (AMD EPYC).", "BoltzTraP2, band interpolation and search for valleys (11 atoms, 28 bands, 245 irreducible k-points): 8 s on 4 vCPUs (AMD EPYC).", "Together these used 5.8 vCPU-hours."]}}